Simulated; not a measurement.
{"formula": "Ag2SnTe2S", "space_group": "Cmc2_1", "property": "self-trapping of a carrier as a small polaron", "of": {"carrier": "hole"}, "method": {"name": "r²SCAN+rVV10 supercell at one k-point, searched from several distortions in PBEsol, with the carrier's self-interaction avoided by taking its energy from an orbital of the distorted, neutral cell and its forces from a run with a twentieth of it", "program": "VASP 6.6.1, with our DFT code for the permittivities", "known_error": "In 34 cases in oxides and halides, of which only three were free holes, it agreed with measurement on whether a carrier traps itself."}, "notes": ["A starting distortion around a single atom was calculated for Te, Ag and S, and for no other element.", "The values leave out spin–orbit coupling.", "The remaining notes are on the crystal's structure and ground state.", "r²SCAN+rVV10 puts Cu's and Ag's filled d levels too high, so such a compound's gap is typically 0.6 to 1.1 eV too narrow, and can close."], "values": {"trapping_energy_eV": 0.0}, "structure": {"cell": {"a": 13.343, "b": 7.507, "c": 7.085}, "sites": [["Ag", "8b", 0.1448, 0.1743, 0], ["Sn", "4a", 0, 0.3425, 0.4975], ["Te", "8b", 0.1694, 0.1762, 0.6142], ["S", "4a", 0, 0.3503, 0.1368]], "relaxed_in": "r²SCAN+rVV10", "starting_structure": "a calculated one from the Alexandria database"}, "ground_state": {"method": "r²SCAN+rVV10", "program": "our DFT code", "energy_above_hull_meV_per_atom": 72, "magnetic_order": "none"}, "notes_on_the_results": {"notes": ["The supercell has 48 atoms, and its images lie 10.3 Å apart. In that cell, at one mean-value k-point, away from Γ, VASP relaxed five starting distortions with PBEsol, in which none bound the hole, and then the likeliest of them with r²SCAN+rVV10. In r²SCAN+rVV10, at that k-point, the undistorted cell's highest filled orbital is 56% on Te and 40% on Ag, counting only what lies within spheres about the atoms.", "No self-trapped hole was found. From the likeliest starting structure it spread too far to count as localised in both functionals, even when the forces that it exerts on the atoms were artificially increased. So the trapping energy is given as 0. A large polaron, wider than the cell, isn't ruled out."]}, "run_times": {"this_property": ["Our DFT code, r²SCAN single point, 2 runs (12 atoms): 15 s (36 k-points) and 29 s (120 k-points) on 4 vCPUs (AMD EPYC).", "Our DFT code, r²SCAN single point with band energies (12 atoms, 72 k-points, bands at 85 k-points): 23 s on 16 vCPUs (AMD EPYC).", "Our DFT code, r²SCAN single point with band energies, 2 runs (12 atoms, 72 k-points): 23 s (bands at 4 k-points) and 27 s (bands at 12 k-points) on 4 vCPUs (AMD EPYC).", "Our DFT code, r²SCAN DFPT permittivity and Born charges with their ground state (12 atoms, 3×3×3 k-mesh): 4.3 min on 16 vCPUs (AMD EPYC).", "Our DFT code, r²SCAN DFPT Γ-point phonons with their ground state (12 atoms, 3×3×3 k-mesh): 34 min on 16 vCPUs (AMD EPYC)."]}}